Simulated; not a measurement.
{"formula": "In2GaBr3", "space_group": "Immm", "property": "orbital make-up of the electronic states", "method": {"name": "r²SCAN+rVV10, with Löwdin's projections of the states", "program": "our DFT code", "known_error": "In our tests on 61 crystals, our DFT code and VASP agreed within 0.05 eV on a centre and 1 point on a share nine times in ten, but another choice of orbitals often changes a share by 10 to 60% of itself, and typically moves a centre by 0.1 eV, or by 0.3 for an early metal's d and 0.7 for a metal's p."}, "notes": ["Our DFT code projects the states on free atoms' orbitals, made orthogonal by Löwdin's method, and our own script averages over energy, so counts and shares are approximate.", "A shell's centre is the mean energy of the middle 80% of its filled states, over all its element's atoms, and its marks are the means around their 10% and 90% points. Its count includes its share of the bonds, so a formally empty shell has one too.", "Energies are from the valence-band top, and states are counted down to −17 eV. A shell may have gaps between its marks, so its centre is a mean and needn't be a level. Weight in a distant band can pull a mark far out, and the centre too.", "The shares of the highest filled and the lowest empty state are means over any states that are degenerate with them. Those within 0.3 eV can differ, since a flatter band nearby can outweigh that state.", "The rest of the states lies in shells that aren't named, such as most elements' outer s, or in no orbital, as between the atoms.", "These states are calculated without spin–orbit coupling, which would split Br 4p and In 5p.", "The remaining notes are on the crystal's structure and ground state.", "The gap of a halide in r²SCAN+rVV10 is typically 25 to 35% too narrow, by our tests."], "values": {"filled_shells": {"In 5s": {"electrons_per_atom": 1.9, "centre_eV": -3.18, "lower_mark_eV": -5.4, "upper_mark_eV": -0.8}, "In 5p": {"electrons_per_atom": 0.9, "centre_eV": null, "lower_mark_eV": null, "upper_mark_eV": -1.7}, "Ga 4s": {"electrons_per_atom": 1.9, "centre_eV": -4.02, "lower_mark_eV": -5.9, "upper_mark_eV": -1.1}, "Ga 4p": {"electrons_per_atom": 0.9, "centre_eV": null, "lower_mark_eV": null, "upper_mark_eV": -2.0}, "Br 4p": {"electrons_per_atom": 5.3, "centre_eV": -3.32, "lower_mark_eV": -5.2, "upper_mark_eV": -1.5}}, "shares_within_0.3_eV_of_the_valence_band_top_percent": {"Br 4p": 46, "In 5s": 38, "Ga 4s": 10, "In 5p": 3, "Ga 4p": 1, "the rest": 1}, "shares_within_0.3_eV_of_the_conduction_band_bottom_percent": {"In 5p": 59, "Ga 4p": 23, "Br 4p": 3, "In 5s": 1, "the rest": 14}, "shares_of_the_highest_filled_state_percent": {"Br 4p": 49, "In 5s": 38, "Ga 4s": 11, "In 5p": 1, "the rest": 1}, "shares_of_the_lowest_empty_state_percent": {"In 5p": 62, "Ga 4p": 23, "the rest": 15}}, "structure": {"cell": {"a": 4.458, "b": 6.435, "c": 13.919}, "sites": [["In", "4i", 0, 0, 0.3316], ["Ga", "2a", 0, 0, 0], ["Br", "2d", 0.5, 0, 0.5], ["Br", "4j", 0.5, 0, 0.1537]], "relaxed_in": "r²SCAN+rVV10", "starting_structure": "a calculated one from the Alexandria database"}, "ground_state": {"method": "r²SCAN+rVV10", "program": "our DFT code", "energy_above_hull_meV_per_atom": 122, "magnetic_order": "none"}, "notes_on_the_results": {"notes": ["Part of In 5p lies far down, among the s bands, which pull its lower mark down to −15.5 eV, and can pull its centre too, which comes out at −5.04 eV, so neither is given as a value.", "Part of Ga 4p lies far down, among the s bands, which pull its lower mark down to −15.5 eV, and can pull its centre too, which comes out at −4.97 eV, so neither is given as a value."]}, "run_times": {"this_property": ["Our DFT code, r²SCAN+rVV10 single point with density of states (6 atoms, 6×6×6 k-mesh, 13×13×13 k-mesh for the density of states): 17 s on 16 vCPUs (AMD EPYC)."]}}